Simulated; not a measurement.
{"material": "amorphous Co₅₅B₂₂Zr₁₈Sc₅", "nominal_atomic_percent": {"B": 22.0, "Co": 55.0, "Sc": 5.0, "Zr": 18.0}, "how_its_cells_were_made": "The learned potential PET-OMat-S 1.0 cooled 4 melts of about 100 atoms (starting temperature 3300 to 4000 K) at 91 to 110 K/ps, with its pressure corrected to DFT's, to 45% of their starting temperature, and then to 300 K in a few ps. VASP, in r²SCAN at one k-point, with collinear spin from a ferromagnetic start, then relaxed each glass's atoms and volume at 0 K. So fast a quench leaves more disorder than a real glass has, and the composition may really crystallise or unmix.", "cell": "Number 3 of 4. One cell's values scatter about the glass's.", "atoms_in_the_cell": {"B": 22, "Co": 55, "Sc": 5, "Zr": 18}, "structure": {"method": "A learned potential's quench, relaxed in r²SCAN by VASP.", "cubic_cell_side_angstrom": 10.654, "positions_angstrom": {"B": [[5.58, 6.81, 6.69], [7.43, 1.49, 2.2], [4.34, 10.25, 9.82], [8.28, 3.89, 0.13], [4.96, 2.77, 0.84], [10.12, 1.46, 5.62], [7.28, 7.68, 10.0], [10.17, 6.81, 0.07], [7.72, 9.32, 10.2], [6.16, 0.63, 6.95], [2.39, 6.26, 8.01], [7.29, 0.18, 5.63], [5.36, 3.13, 9.8], [7.44, 7.13, 3.98], [1.71, 5.24, 2.6], [10.24, 3.19, 5.4], [10.56, 0.64, 7.1], [2.48, 6.78, 2.91], [4.78, 1.29, 3.9], [4.11, 6.58, 3.74], [10.47, 2.02, 4.03], [5.29, 4.22, 2.01]], "Co": [[1.56, 2.35, 5.25], [1.86, 0.83, 7.32], [9.39, 8.63, 0.96], [3.97, 1.59, 9.94], [2.35, 10.27, 9.21], [2.29, 0.23, 0.89], [8.51, 6.04, 7.94], [0.29, 6.61, 1.97], [2.9, 2.69, 7.86], [1.3, 4.15, 0.97], [3.73, 5.42, 2.1], [8.12, 5.9, 10.34], [3.66, 6.41, 6.0], [3.54, 3.88, 10.62], [0.58, 6.94, 8.55], [9.18, 10.31, 6.23], [9.74, 4.92, 1.12], [0.89, 6.88, 4.32], [1.93, 4.51, 8.95], [4.15, 8.0, 2.19], [6.36, 6.57, 8.51], [5.91, 1.97, 5.4], [7.44, 6.46, 5.86], [6.79, 4.27, 6.82], [0.67, 9.31, 7.71], [9.08, 4.53, 6.39], [7.08, 3.99, 9.17], [8.3, 6.65, 1.93], [2.94, 8.19, 4.4], [9.18, 7.86, 9.3], [6.93, 2.51, 0.58], [3.06, 0.13, 3.51], [2.87, 9.53, 6.57], [0.82, 8.74, 10.18], [5.31, 2.44, 7.67], [3.55, 1.26, 5.69], [7.37, 4.44, 1.93], [7.54, 8.91, 4.87], [0.58, 3.88, 3.56], [5.54, 7.43, 4.8], [1.13, 1.17, 2.73], [10.6, 0.16, 0.87], [1.74, 7.55, 6.49], [3.31, 8.83, 0.28], [3.84, 3.55, 5.88], [6.04, 6.28, 2.68], [5.7, 8.81, 10.33], [6.68, 0.37, 3.61], [0.2, 2.62, 7.42], [8.17, 0.2, 0.93], [4.35, 0.2, 7.83], [9.04, 2.25, 9.77], [9.51, 8.0, 3.5], [2.77, 4.98, 4.36], [5.83, 2.53, 2.8]], "Sc": [[9.59, 10.46, 9.18], [8.06, 2.65, 4.32], [10.1, 4.55, 9.18], [9.25, 5.4, 3.94], [1.01, 10.15, 5.11]], "Zr": [[6.53, 0.76, 9.48], [4.43, 4.91, 8.14], [9.17, 10.55, 3.5], [6.9, 8.69, 2.09], [4.91, 0.31, 1.58], [9.7, 7.7, 6.25], [5.03, 9.8, 5.11], [7.06, 8.99, 7.55], [5.51, 6.06, 0.25], [2.19, 6.45, 0.11], [3.12, 2.92, 2.7], [9.67, 2.46, 1.67], [3.97, 8.11, 8.4], [5.6, 4.69, 4.5], [1.28, 2.07, 9.95], [8.24, 2.09, 7.28], [1.14, 4.89, 6.37], [1.33, 8.92, 2.3]]}}, "density": {"method": "The volume that VASP's r²SCAN gave after the learned potential's quench.", "known_error": "Against 31 measured amorphous metals it was 3% high on average, and its root-mean-square error in a change was 9%.", "g_per_cm3": 7.34}}